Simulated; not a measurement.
{"formula": "CdH2P2O7", "space_group": "C2/c", "property": "band gap under pressure", "method": {"name": "r²SCAN, from cells of slightly less and more volume with the shape and atoms relaxed, at 0 K", "program": "dft", "known_error": "In our tests of r²SCAN on nine mostly stiff crystals without moments, the gap's dE/d ln V was on average 1.0 eV from the measured one and its dE/dP 7 meV per GPa, though a soft crystal's error per GPa can be many times that."}, "notes": ["The remaining notes are on the crystal's structure and ground state.", "The gap in r²SCAN is typically 20 to 30% too narrow, by our tests."], "caution": "Some of these results are doubtful; see the notes after them.", "values": {"gap_slope_with_pressure_meV_per_GPa": null, "gap_slope_with_log_volume_eV": null, "least_direct_gap_slope_with_log_volume_eV": null, "hydrostatic_bulk_modulus_GPa": 53.1}, "structure": {"cell": {"a": 7.239, "b": 8.055, "c": 9.56, "beta": 100.89}, "sites": [["Cd", "4a", 0, 0, 0], ["H", "8f", 0.2083, 0.2922, 0.1481], ["P", "8f", 0.165, 0.3838, 0.6869], ["O", "4e", 0, 0.5261, 0.25], ["O", "8f", 0.0893, 0.2389, 0.599], ["O", "8f", 0.1885, 0.1732, 0.1767], ["O", "8f", 0.2453, 0.0224, 0.8823]], "relaxed_in": "r²SCAN", "starting_structure": "a guess, made by putting other elements into another crystal's structure, and relaxing or resizing it with learned potentials"}, "ground_state": {"method": "r²SCAN", "program": "dft", "energy_above_hull_meV_per_atom": 0, "band_gap_eV": 5.28, "magnetic_order": "none"}, "notes_on_the_results": {"notes": ["With 2% less and more volume (steps of 0.02 in ln V), and the shape and atoms relaxed, the pressure changes by +1.13 and −1.00 GPa, which is a bulk modulus of 53.1 GPa. Each 1% of volume changes a by 0.22%, b by 0.20% and c by 0.51%, and the angles too.", "The r²SCAN gap changes by +52 meV when squeezed and by −63 meV when stretched. Those make no single slope. The squeezed side alone gives a dE/d ln V of −2.59 eV and the stretched side −3.15, and neither counts as a result.", "The least direct gap changes by +52 meV when squeezed and by −63 meV when stretched. Those make no single slope. The squeezed side alone gives a dE/d ln V of −2.59 eV and the stretched side −3.15, and neither counts as a result."]}, "run_times": {"this_property": ["r²SCAN relaxation in a fixed cell, 7 runs (24 atoms, 147 k-points): from 13 s (7 steps) to 57 s (4 steps) on 16 vCPUs, summing to 3.3 min.", "r²SCAN single point with band energies, 3 runs (24 atoms, 45 k-points, bands at 53 k-points): 5 to 10 s each on 16 vCPUs, summing to 22 s.", "Together these used 59 vCPU-minutes."]}}